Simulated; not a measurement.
{"formula": "PaNH2", "space_group": "Pmmn", "property": "relaxed structure and formation energy", "method": {"name": "r²SCAN", "program": "dft", "known_error": "On compounds of Pa to Cm in our tests, with or without rVV10, it missed over 50 measured formation enthalpies by 0.07 to 0.08 eV per atom and 147 volumes by 2.2% on average. Its competing phases and elements may have used any of our builds. Put on one zero, their energies agreed within 0.13 meV per atom in nine of ten, but about one magnetic run in fifty ended in another state."}, "notes": ["A learned potential took the relaxation's first steps, and DFT finished it. No distortion of lower symmetry was looked for, except any that an order of spins or orbitals brings, so the crystal may be unstable against one.", "The values with spin–orbit coupling rest on a further run, with no atom moved. All the others leave it out. With Pa to Cm we haven't tested the coupling's effect on the formation energy against measurement, and it can differ much between functionals and between programs.", "The hull is built from a list of measured and predicted phases of these elements, in the same method. Most of those were relaxed by a learned potential and then loosely by DFT, which in a few left the potential's cell as it was.", "In our tests the cohesive energies of Th to Cm missed by up to 1 eV per atom.", "The formation energy leaves out zero-point energy, which matters with so much hydrogen.", "The formation energy is relative to tetragonal Pa, N₂ molecules and H₂ molecules.", "Our list of phases has no other structure of this formula, so none was compared.", "Few compounds of Pa have been made, so a missing competing phase is likelier than usual.", "Protactinium has no stable isotope, so this crystal is radioactive.", "Its two gaps alone don't show whether spin–orbit coupling has inverted the bands."], "caution": "Some of these results are doubtful; see the notes after them.", "values": {"formation_energy_eV_per_atom": -1.05, "energy_above_hull_meV_per_atom": 0, "cohesive_energy_eV_per_atom": 5.01, "band_gap_eV": 0.4, "gap_is_direct": false, "least_direct_gap_eV": 0.47, "density_g_per_cm3": 10.02, "volume_Å3_per_atom": 10.23, "magnetic_order": "none", "formation_energy_with_spin_orbit_eV_per_atom": -1.073, "band_gap_with_spin_orbit_eV": 0.41, "least_direct_gap_with_spin_orbit_eV": 0.53, "dimensions_of_bonding": 3, "is_polar": false, "nearest_neighbours_Å": {"H–H": 1.97, "Pa–H": 2.25, "Pa–N": 2.31}, "neighbours": {"Pa": "6 H (2 at 2.25 and 4 at 2.31 Å), 4 N at 2.31 Å and 6 Pa (4 at 3.65 and 2 at 3.71 Å)", "N": "4 Pa at 2.31 Å", "H": "1 H at 1.97 Å and 3 Pa (1 at 2.25 and 2 at 2.31 Å)"}, "lowest_mixture_of_other_formulas": [{"formula": "Pa2N3H", "space_group": "C2/m", "share_of_atoms": 0.5, "formation_energy_eV_per_atom": -1.74, "structure_is_from": "Alexandria"}, {"formula": "Pa4H15", "space_group": "I-43d", "share_of_atoms": 0.396, "formation_energy_eV_per_atom": -0.402, "structure_is_by_analogy": true}, {"formula": "H2", "share_of_atoms": 0.104}], "energy_above_that_mixture_meV_per_atom": -21}, "structure": {"origin_choice": 2, "cell": {"a": 3.71, "b": 4.204, "c": 5.25}, "sites": [["Pa", "2a", 0.25, 0.25, 0.2228], ["N", "2b", 0.25, 0.75, 0.0381], ["H", "4e", 0.25, 0.5152, 0.5953]], "relaxed_in": "r²SCAN", "before_relaxation": {"source": "a calculated one from the Alexandria database", "space_group": "Pmmn", "origin_choice": 2, "cell": {"a": 3.722, "b": 4.197, "c": 5.28}, "sites": [["Pa", "2a", 0.25, 0.25, 0.2225], ["N", "2b", 0.25, 0.75, 0.0363], ["H", "4e", 0.25, 0.5163, 0.5946]]}}, "notes_on_the_results": {"notes": ["With a gap as narrow as this crystal's, r²SCAN can put the wrong valley lowest, as it does in Ge.", "Through its 4 N and 6 H, Pa shares faces with 2 Pa, edges with 8 Pa, and corners with 2 Pa.", "The relaxed crystal is itself among the listed phases, one from Alexandria.", "No moments survive from a start with parallel spins.", "The band gap is indirect, from a point near k = (0, 0, 0.2) to a point near k = (0.18, 0, 0.48). The least direct gap lies at a point near k = (0, 0, 0.22). Here k is in the reciprocal axes of the conventional cell.", "In r²SCAN, a gap as narrow as this crystal's is often half the real one, or less."]}, "run_times": {"relaxation_and_ground_state": ["The learned potential PET-MAD, first guess at the structure, which DFT may not use (8 atoms): 13 s on 4 vCPUs (AMD EPYC).", "r²SCAN single point, 4 runs (8 atoms): from 4 s (144 k-points) to 9 s (420 k-points) on 4 vCPUs, summing to 30 s.", "r²SCAN relaxation (8 atoms, 240 k-points, 8 steps): 9 s on 4 vCPUs (AMD EPYC).", "r²SCAN single point with band energies, 3 runs (8 atoms, 280 k-points): from 8 s (bands at 14 k-points) to 12 s (bands at 252 k-points) on 4 vCPUs (Intel Xeon), summing to 29 s.", "r²SCAN+SOC single point with band energies (8 atoms, 144 k-points, bands at 16 k-points): 9 s on 4 vCPUs (Intel Xeon).", "r²SCAN+SOC single point with band energies (8 atoms, 144 k-points, with a search for the band edges over many further k-points): 4 s on 16 vCPUs (AMD EPYC).", "Together these used 7.1 vCPU-minutes."]}}